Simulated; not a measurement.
{"formula": "RuZn3", "space_group": "I4/mmm", "property": "shifts of the vibrations at Γ with pressure", "method": {"name": "harmonic modes at Γ, from force constants by displacements in r²SCAN, in cells with 2% less and more volume, with the shape and atoms relaxed, in the same magnetic order", "program": "The DFT code, with our own scripts for the modes and their slopes", "known_error": "In our only test on a metal, Sb, the slope was nearly twice the measured one, while in 14 insulators without moments, half of 62 measured slopes, all under 10 cm⁻¹ per GPa, were met within 0.4."}, "notes": ["A Grüneisen parameter is −d ln ν/d ln V, and a slope is that times the frequency over the bulk modulus, both at zero pressure and 0 K.", "In our tests, two codes' Grüneisen parameters differed by up to 0.15 for lines above 170 cm⁻¹, and mostly by up to 0.4 for those from 90 to 150, and none under 90 was compared. For a line near 90 cm⁻¹ that pressure softens fast, they were −5.9 and −4.4.", "In our tests on 20 non-magnetic metals in r²SCAN, 1.5 times the k-points along each axis changed the highest line's Grüneisen parameter by 3% or less in 18, and by 10 and 14% in the other two.", "The k-points can move a metal's low modes far: in our tests a denser mesh raised one by half in one metal, and made a large imaginary one real in another.", "The remaining notes are on the crystal's structure and ground state.", "r²SCAN can give a metal moments that are too large, or that the real one lacks, and can choose the wrong order."], "caution": "Some of these results are doubtful; see the notes after them.", "values": {"highest_mode_slope_cm-1_per_GPa": 3.3, "highest_mode_gruneisen_parameter": 2.1, "least_gruneisen_parameter_of_modes_from_50_cm-1": 1.5, "modes": [{"frequency_cm-1": 102, "symmetry": "Eg", "allowed_in": "Raman", "gruneisen_parameter": 2.2, "slope_cm-1_per_GPa": 1.4, "kinetic_energy_and_motion": "Ru 51%, Zn 49%"}, {"frequency_cm-1": 111, "symmetry": "Eu", "allowed_in": "infrared", "gruneisen_parameter": 2.2, "slope_cm-1_per_GPa": 1.6, "kinetic_energy_and_motion": "Zn 97%"}, {"frequency_cm-1": 143, "symmetry": "A2u", "allowed_in": "infrared", "gruneisen_parameter": 1.5, "slope_cm-1_per_GPa": 1.4, "kinetic_energy_and_motion": "Zn 62%, Ru 38%"}, {"frequency_cm-1": 149, "symmetry": "A1g", "allowed_in": "Raman", "gruneisen_parameter": 1.5, "slope_cm-1_per_GPa": 1.5, "kinetic_energy_and_motion": "Zn 98%"}, {"frequency_cm-1": 150, "symmetry": "Eu", "allowed_in": "infrared", "gruneisen_parameter": 1.7, "slope_cm-1_per_GPa": 1.7, "kinetic_energy_and_motion": "Zn 78%, Ru 22%"}, {"frequency_cm-1": 156, "symmetry": "B1g", "allowed_in": "Raman", "gruneisen_parameter": 2.4, "slope_cm-1_per_GPa": 2.5, "kinetic_energy_and_motion": "Zn 100%"}, {"frequency_cm-1": 169, "symmetry": "A1g", "allowed_in": "Raman", "gruneisen_parameter": 1.9, "slope_cm-1_per_GPa": 2.1, "kinetic_energy_and_motion": "Ru 98%"}, {"frequency_cm-1": 170, "symmetry": "B2u", "allowed_in": "neither Raman nor infrared", "gruneisen_parameter": 1.92, "slope_cm-1_per_GPa": 2.2, "kinetic_energy_and_motion": "Zn 100%"}, {"frequency_cm-1": 188, "symmetry": "Eg", "allowed_in": "Raman", "gruneisen_parameter": 1.88, "slope_cm-1_per_GPa": 2.3, "kinetic_energy_and_motion": "Zn 82%, Ru 18%"}, {"frequency_cm-1": 189, "symmetry": "Eu", "allowed_in": "infrared", "gruneisen_parameter": 2.04, "slope_cm-1_per_GPa": 2.5, "kinetic_energy_and_motion": "Zn 86%"}, {"frequency_cm-1": 193, "symmetry": "A2u", "allowed_in": "infrared", "gruneisen_parameter": 1.68, "slope_cm-1_per_GPa": 2.1, "kinetic_energy_and_motion": "Zn 100%"}, {"frequency_cm-1": 223, "symmetry": "Eg", "allowed_in": "Raman", "gruneisen_parameter": 2.35, "slope_cm-1_per_GPa": 3.5, "kinetic_energy_and_motion": "Zn 69%, Ru 31%"}, {"frequency_cm-1": 233, "symmetry": "A2u", "allowed_in": "infrared", "gruneisen_parameter": 2.12, "slope_cm-1_per_GPa": 3.3, "kinetic_energy_and_motion": "Zn 72%, Ru 28%"}, {"frequency_cm-1": 235, "symmetry": "Eu", "allowed_in": "infrared", "gruneisen_parameter": 2.1, "slope_cm-1_per_GPa": 3.3, "kinetic_energy_and_motion": "Zn 73%, Ru 27%"}], "bulk_modulus_GPa": 151, "percent_change_of_axes_for_1_percent_of_volume": {"a": 0.33, "c": 0.34}}, "structure": {"cell": {"a": 3.717, "c": 15.643}, "sites": [["Ru", "4e", 0, 0, 0.119], ["Zn", "4c", 0, 0.5, 0], ["Zn", "4d", 0, 0.5, 0.25], ["Zn", "4e", 0, 0, 0.3714]], "relaxed_in": "r²SCAN", "starting_structure": "a measured one from the Crystallography Open Database"}, "ground_state": {"method": "r²SCAN", "program": "dft", "energy_above_hull_meV_per_atom": 0, "magnetic_order": "antiferromagnetic"}, "notes_on_the_results": {"notes": ["If it's really a metal, free electrons largely hide the infrared lines.", "A separate calculation of its harmonic spectrum, by frozen waves, found no imaginary mode at its own wavevectors.", "The remaining notes are on the crystal's structure and ground state.", "Learned potentials relaxed some other structures of this formula and put them higher, and DFT didn't calculate them, so one may still be lower.", "The ground state leaves out spin–orbit coupling, which is strong on Ru, and can change or remove the moments, and with them the order and any gap."]}, "run_times": {"this_property": ["r²SCAN relaxation in a fixed cell, 7 runs (8 atoms, 800 k-points, spin-polarised): from 9 s (1 step) to 31 s (2 steps) on 16 vCPUs (AMD EPYC), summing to 2.4 min.", "r²SCAN finite-difference Γ-point phonons with their ground state, 3 runs (8 atoms, 800 k-points, spin-polarised): 7.7 to 8.4 min each on 16 vCPUs (AMD EPYC), summing to 24 min.", "Together these used 7.2 vCPU-hours."]}}